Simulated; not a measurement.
{"series": "As in place of the X (X is the site's own atom), at the dangling bond that H127 leaves in a stack of SiO₂ on Si(110), and in stacks of the same bonding, by the channel's share of Ge", "what_changes": "the channel's share of Ge", "about": "These values are gathered from the members' own records, and the series may have further members that aren't given here. A pair of members is compared in the methods that have both. The methods disagree on it if two put it in opposite orders, each by more than any stated margin, and it's otherwise too close to tell if one is within that margin. Signs are counted likewise. A percentage is null where the mean size is within the margin. Agreement between methods doesn't show that they're right.", "quantities": [{"quantity": "the energy that passivation takes up, in eV, with atoms exchanged with their elements and the Fermi level at mid-gap in the material that each member names", "methods_and_checks": [{"for": ["0%: a dangling bond on Si, backed by three O, with Si"], "about": "Plane-wave PAW DFT, with waves that fade out about a cutoff of 510 eV and end at 561, the one k-point (¼, ¼, ¼) and 0.01 eV of Gaussian smearing. The meta-GGA r²SCAN and the screened hybrid HSE06 each relaxed all the atoms, at a fixed lattice. The learned potential PET-MAD proposed the forms. Each defect is in its lowest held charge, and a group such as OH is whole unless a note says otherwise. A layer's band edges are calculated apart, in the same functional on a k-mesh, and lined up by the potential at its inner atoms. They are the bulk material's, and lack a thin layer's confinement, though a monolayer's are those of the lone sheet. A crystal's have r²SCAN's shift from spin–orbit coupling, which nothing else has, and a glass's lie in the tails of its bands. Against 10 measured activation energies of H₂'s reaction with dangling bonds and of the H's loss, with zero-point terms, HSE06 was 0.35 eV off on average (16% of their size). That missed our marks, but beat predicting no change between like cases. The others' mean misses were: HISS 0.36 eV (17%), r²SCAN 0.39 eV (18%). At the Si and Ge of a channel, its barriers counted from H₂ in the gas were on average 0.33 eV too low (21%), and its energies to free an H atom 0.48 eV too high (18%). Some of the measured barriers count from H₂ dissolved in the oxide, which could move that first error by 0.1 eV (6%) either way. Those are all in Si, SiGe, SiC or SiO₂, and no other material's, passivant's or step's energy was checked. r²SCAN's anharmonic X–H stretches were on average 2.6% from 12 measured ones, some of them on free surfaces. That failed our check, as it did no better between like cases than predicting no change. Against 10 measured levels of dangling bonds at Si and SiC under SiO₂, HSE06 was 0.58 eV off on average (28% of the gap). That failed our check, as it did no better between like cases than predicting no change. On Si its +1/0 levels were on average 0.31 eV too low (28%), and its 0/−1 levels 0.13 eV too high (12%). On SiC those of a C adatom over a second-layer C, which may not be the measured centre, were 2.01 eV too high (62%). Against 46 measured levels of main-group defects in bulk crystals, placed in the middle of such stacks' channels, HSE06 gave a value for 43, and was 0.13 eV off on average (7% of the gap). That missed our marks, but beat predicting no change between like cases. Against 24 measured levels of transition metals placed likewise, HSE06 was 0.18 eV off on average (13% of the gap). That passed our check. Against 9 measured levels in insulators, which are less surely assigned, HSE06 gave a value for 7, and was 0.54 eV off on average (8% of the insulator's calculated gap), mostly too low. That missed our marks, but beat predicting no change between like cases. Against 36 measured valence offsets at insulators, HSE06 was 0.73 eV off on average (36% of their size), mostly too low. That missed our marks, but beat predicting no change between like cases. HSE06's isotropic hyperfine couplings were a median of 22% from 9 measured ones. That missed our marks, but beat predicting no change between like cases. For SiO₂ on Si(110), the HSE06 barrier for holes from Si into amorphous SiO₂, as a mean over its interfaces, is 0.91 eV (20%) under the median of 4 laboratories' measurements. For SiO₂ on Si(110), the HSE06 barrier for electrons from the valence edge of Si into amorphous SiO₂, as a mean over its interfaces, is 0.33 eV (8%) under the median of 2 laboratories' measurements."}, {"for": ["25%: a dangling bond on Si, backed by three O, with Si₀.₇₅Ge₀.₂₅"], "about": "Plane-wave PAW DFT, with waves that fade out about a cutoff of 510 eV and end at 561, the one k-point (¼, ¼, ¼) and 0.01 eV of Gaussian smearing. The meta-GGA r²SCAN and the screened hybrid HSE06 each relaxed all the atoms, at a fixed lattice. The learned potential PET-MAD proposed the forms. Each defect is in its lowest held charge, and a group such as OH is whole unless a note says otherwise. A layer's band edges are calculated apart, in the same functional on a k-mesh, and lined up by the potential at its inner atoms. They are the bulk material's, and lack a thin layer's confinement, though a monolayer's are those of the lone sheet. A crystal's have r²SCAN's shift from spin–orbit coupling, which nothing else has, and a glass's lie in the tails of its bands. Against 10 measured activation energies of H₂'s reaction with dangling bonds and of the H's loss, with zero-point terms, HSE06 was 0.35 eV off on average (16% of their size). That missed our marks, but beat predicting no change between like cases. The others' mean misses were: HISS 0.36 eV (17%), r²SCAN 0.39 eV (18%). At the Si and Ge of a channel, its barriers counted from H₂ in the gas were on average 0.33 eV too low (21%), and its energies to free an H atom 0.48 eV too high (18%). Some of the measured barriers count from H₂ dissolved in the oxide, which could move that first error by 0.1 eV (6%) either way. Those are all in Si, SiGe, SiC or SiO₂, and no other material's, passivant's or step's energy was checked. r²SCAN's anharmonic X–H stretches were on average 2.6% from 12 measured ones, some of them on free surfaces. That failed our check, as it did no better between like cases than predicting no change. Against 10 measured levels of dangling bonds at Si and SiC under SiO₂, HSE06 was 0.58 eV off on average (28% of the gap). That failed our check, as it did no better between like cases than predicting no change. On Si its +1/0 levels were on average 0.31 eV too low (28%), and its 0/−1 levels 0.13 eV too high (12%). On SiC those of a C adatom over a second-layer C, which may not be the measured centre, were 2.01 eV too high (62%). Against 46 measured levels of main-group defects in bulk crystals, placed in the middle of such stacks' channels, HSE06 gave a value for 43, and was 0.13 eV off on average (7% of the gap). That missed our marks, but beat predicting no change between like cases. Against 24 measured levels of transition metals placed likewise, HSE06 was 0.18 eV off on average (13% of the gap). That passed our check. Against 9 measured levels in insulators, which are less surely assigned, HSE06 gave a value for 7, and was 0.54 eV off on average (8% of the insulator's calculated gap), mostly too low. That missed our marks, but beat predicting no change between like cases. Against 36 measured valence offsets at insulators, HSE06 was 0.73 eV off on average (36% of their size), mostly too low. That missed our marks, but beat predicting no change between like cases. HSE06's isotropic hyperfine couplings were a median of 22% from 9 measured ones. That missed our marks, but beat predicting no change between like cases."}], "members": [{"member": "0%: a dangling bond on Si, backed by three O, with Si", "note": "At mid-gap HSE06 has the charge +1 when bare, and 0 with the passivant.", "HSE06": 1.99, "HISS": 2.28, "r²SCAN": 2.02}, {"member": "25%: a dangling bond on Si, backed by three O, with Si₀.₇₅Ge₀.₂₅", "note": "At mid-gap HSE06 has the charge +1 when bare, and 0 with the passivant. Bare: In r²SCAN the search found a lower electronic state for charge −1, whose energy is given without a relaxation of its own.", "HSE06": 1.82, "HISS": 2.11, "r²SCAN": 1.87}], "agreement": {"margin": 0.05, "all methods": {"on_each_member's_sign": {"agree": 2, "disagree": 0}, "on_each_pair's_order": {"agree": 1, "disagree": 0}}, "HISS against HSE06": {"on_each_member's_sign": {"agree": 2, "disagree": 0}, "on_each_pair's_order": {"agree": 1, "disagree": 0}, "mean_difference": 0.29, "mean_absolute_difference_as_percent_of_the_mean_size": 15.2, "mean_absolute_difference_in_changes_between_members_as_percent_of_their_mean_size": 0.0}, "r²SCAN against HSE06": {"on_each_member's_sign": {"agree": 2, "disagree": 0}, "on_each_pair's_order": {"agree": 1, "disagree": 0}, "mean_difference": 0.04, "mean_absolute_difference_as_percent_of_the_mean_size": 2.1, "mean_absolute_difference_in_changes_between_members_as_percent_of_their_mean_size": 11.8}}}]}